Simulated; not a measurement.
{"formula": "Mg5MnO6", "space_group": "C2/m", "property": "band gap", "method": {"name": "HSE06, without phonons or spin–orbit coupling", "program": "dft", "known_error": "We have no test on such salts of divalent manganese, and in our tests on ten ionic halides without moments, to which it gave 4 to 6 eV, HSE06 was 1.1 to 2.6 eV narrower than the measured band gap."}, "notes": ["Whether the gap is direct is judged in the zone of the magnetic cell, which is twice as large as the crystal's primitive cell and folds its bands.", "Excitations within a partly filled d shell can absorb light far below this gap.", "The remaining notes are on the crystal's structure and ground state.", "r²SCAN+U can choose the wrong magnetic order, or give one to a crystal that really has none."], "values": {"band_gap_eV": 4.26, "gap_type": "direct", "least_direct_gap_eV": 4.26, "sizes_of_the_largest_moments_within_atomic_spheres_μB": {"Mn": 4.23}}, "structure": {"cell": {"a": 5.209, "b": 9.019, "c": 5.207, "beta": 109.53}, "sites": [["Mg", "2a", 0, 0, 0], ["Mg", "4g", 0, 0.3334, 0], ["Mg", "4h", 0, 0.167, 0.5], ["Mn", "2d", 0, 0.5, 0.5], ["O", "4i", 0.2433, 0, 0.7576], ["O", "8j", 0.244, 0.1712, 0.2464]], "relaxed_in": "r²SCAN+U (U = 1.7 eV on Mn)", "starting_structure": "a calculated one from the Alexandria database"}, "ground_state": {"method": "r²SCAN+U", "program": "dft", "energy_above_hull_meV_per_atom": 16, "band_gap_eV": 3.44, "magnetic_order": "antiferromagnetic"}, "run_times": {"this_property": ["HSE06 single point with band energies (24 atoms, 24 k-points, bands at 4 k-points, spin-polarised): 45 s on 16 vCPUs (AMD EPYC)."]}}